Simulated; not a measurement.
{"formula": "Ge3AsP2", "space_group": "C2/m", "property": "infrared spectrum", "method": {"name": "r²SCAN+rVV10, from the harmonic vibrations at Γ and the Born charges, with the response to a field in r²SCAN", "program": "dft", "known_error": "In our tests of r²SCAN on 200 measured infrared and Raman lines of 41 crystals, half of the frequencies were within 1.6% and nine in ten within 7%, soft ones worst, but no intensity was compared with a measurement."}, "notes": ["By symmetry, the optical modes are 12Ag + 6Bg, seen in Raman spectra alone; and 5Au + 10Bu, seen in infrared spectra alone.", "Only a few kinds of bond are examined in naming a mode's motion, so it may also stretch others.", "The lines are at their harmonic, transverse frequencies. Stability away from Γ wasn't calculated. Intensities are areas, averaged over directions and for a mole of the formula as it's written. A relative one has the largest as 100, and is null where symmetry forbids the line. Brackets give the direction of the field that is absorbed. Only the main shares of the kinetic energy are given."], "caution": "The crystal's structure or ground state is in some doubt; see the notes after the results.", "values": {"infrared_active_lines": 15, "strongest_line_cm-1": 352, "its_intensity_km_per_mol": 219, "total_intensity_km_per_mol": 660, "highest_polar_longitudinal_frequency_cm-1": 380, "lines": [{"frequency_cm-1": 64, "symmetry": "Ag", "relative_intensity": null, "raman_active": true, "kinetic_energy": "Ge 63%, As 26%"}, {"frequency_cm-1": 69, "symmetry": "Bu (⊥ b)", "relative_intensity": 0, "raman_active": false, "kinetic_energy": "Ge 64%, P 18%, As 18%"}, {"frequency_cm-1": 69, "symmetry": "Bg", "relative_intensity": null, "raman_active": true, "kinetic_energy": "Ge 54%, As 39%"}, {"frequency_cm-1": 84, "symmetry": "Ag", "relative_intensity": null, "raman_active": true, "kinetic_energy": "Ge 49%, As 40%"}, {"frequency_cm-1": 92, "symmetry": "Bg", "relative_intensity": null, "raman_active": true, "kinetic_energy": "Ge 68%, P 22%"}, {"frequency_cm-1": 94, "symmetry": "Au (∥ b)", "relative_intensity": 0, "raman_active": false, "kinetic_energy": "Ge 67%, P 17%, As 16%"}, {"frequency_cm-1": 109, "symmetry": "Au (∥ b)", "relative_intensity": 0, "raman_active": false, "kinetic_energy": "Ge 67%, P 18%"}, {"frequency_cm-1": 111, "symmetry": "Bg", "relative_intensity": null, "raman_active": true, "kinetic_energy": "Ge 73%, P 25%"}, {"frequency_cm-1": 121, "symmetry": "Ag", "relative_intensity": null, "raman_active": true, "kinetic_energy": "Ge 65%, As 20%, P 15%"}, {"frequency_cm-1": 128, "symmetry": "Ag", "relative_intensity": null, "raman_active": true, "kinetic_energy": "Ge 65%, P 32%"}, {"frequency_cm-1": 141, "symmetry": "Bu (⊥ b)", "relative_intensity": 7, "raman_active": false, "kinetic_energy": "Ge 71%, As 24%"}, {"frequency_cm-1": 170, "symmetry": "Bu (⊥ b)", "relative_intensity": 5, "raman_active": false, "kinetic_energy": "Ge 55%, P 26%, As 19%"}, {"frequency_cm-1": 187, "symmetry": "Ag", "relative_intensity": null, "raman_active": true, "kinetic_energy": "Ge 46%, P 37%, As 17%"}, {"frequency_cm-1": 206, "symmetry": "Ag", "relative_intensity": null, "raman_active": true, "kinetic_energy": "As 51%, Ge 28%, P 21%", "motion": "stretches Ge–As"}, {"frequency_cm-1": 210, "symmetry": "Bu (⊥ b)", "relative_intensity": 10, "raman_active": false, "kinetic_energy": "Ge 44%, As 38%, P 19%", "motion": "stretches Ge–As"}, {"frequency_cm-1": 227, "symmetry": "Bu (⊥ b)", "relative_intensity": 5, "raman_active": false, "kinetic_energy": "Ge 50%, As 28%, P 22%"}, {"frequency_cm-1": 257, "symmetry": "Au (∥ b)", "relative_intensity": 21, "raman_active": false, "kinetic_energy": "Ge 51%, As 49%", "motion": "stretches Ge–As"}, {"frequency_cm-1": 257, "symmetry": "Bg", "relative_intensity": null, "raman_active": true, "kinetic_energy": "Ge 51%, As 49%", "motion": "stretches Ge–As"}, {"frequency_cm-1": 264, "symmetry": "Ag", "relative_intensity": null, "raman_active": true, "kinetic_energy": "Ge 78%"}, {"frequency_cm-1": 273, "symmetry": "Bu (⊥ b)", "relative_intensity": 1, "raman_active": false, "kinetic_energy": "Ge 61%, As 28%", "motion": "stretches Ge–As"}, {"frequency_cm-1": 279, "symmetry": "Ag", "relative_intensity": null, "raman_active": true, "kinetic_energy": "Ge 65%, As 29%", "motion": "stretches Ge–As"}, {"frequency_cm-1": 326, "symmetry": "Bu (⊥ b)", "relative_intensity": 33, "raman_active": false, "kinetic_energy": "P 64%, Ge 34%", "motion": "stretches Ge–P"}, {"frequency_cm-1": 337, "symmetry": "Au (∥ b)", "relative_intensity": 27, "raman_active": false, "kinetic_energy": "P 74%, Ge 26%", "motion": "stretches Ge–P"}, {"frequency_cm-1": 338, "symmetry": "Bg", "relative_intensity": null, "raman_active": true, "kinetic_energy": "P 73%, Ge 27%", "motion": "stretches Ge–P"}, {"frequency_cm-1": 339, "symmetry": "Ag", "relative_intensity": null, "raman_active": true, "kinetic_energy": "P 68%, Ge 32%", "motion": "stretches Ge–P"}, {"frequency_cm-1": 340, "symmetry": "Bu (⊥ b)", "relative_intensity": 21, "raman_active": false, "kinetic_energy": "P 70%, Ge 30%", "motion": "stretches Ge–P"}, {"frequency_cm-1": 352, "symmetry": "Au (∥ b)", "relative_intensity": 100, "raman_active": false, "kinetic_energy": "P 73%, Ge 27%", "motion": "stretches Ge–P"}, {"frequency_cm-1": 355, "symmetry": "Bg", "relative_intensity": null, "raman_active": true, "kinetic_energy": "P 73%, Ge 27%", "motion": "stretches Ge–P"}, {"frequency_cm-1": 357, "symmetry": "Ag", "relative_intensity": null, "raman_active": true, "kinetic_energy": "P 66%, Ge 33%", "motion": "stretches Ge–P"}, {"frequency_cm-1": 357, "symmetry": "Bu (⊥ b)", "relative_intensity": 26, "raman_active": false, "kinetic_energy": "P 68%, Ge 31%", "motion": "stretches Ge–P"}, {"frequency_cm-1": 365, "symmetry": "Ag", "relative_intensity": null, "raman_active": true, "kinetic_energy": "P 54%, Ge 46%", "motion": "stretches Ge–P"}, {"frequency_cm-1": 374, "symmetry": "Bu (⊥ b)", "relative_intensity": 45, "raman_active": false, "kinetic_energy": "P 63%, Ge 37%", "motion": "stretches Ge–P"}, {"frequency_cm-1": 375, "symmetry": "Ag", "relative_intensity": null, "raman_active": true, "kinetic_energy": "P 69%, Ge 31%", "motion": "stretches Ge–P"}]}, "structure": {"cell": {"a": 15.792, "b": 3.677, "c": 9.457, "beta": 103.54}, "sites": [["Ge", "4i", 0.0686, 0, 0.0932], ["Ge", "4i", 0.2584, 0, 0.7122], ["Ge", "4i", 0.3699, 0, 0.5701], ["As", "4i", 0.032, 0, 0.3353], ["P", "4i", 0.3371, 0, 0.3158], ["P", "4i", 0.346, 0, 0.9484]], "relaxed_in": "r²SCAN+rVV10", "starting_structure": "a calculated one, made by putting other elements into a structure from the Materials Project or the Crystallography Open Database and relaxing it with the learned potential PET-OMat"}, "ground_state": {"method": "r²SCAN+rVV10", "program": "dft", "energy_above_hull_meV_per_atom": 1, "magnetic_order": "none"}, "notes_on_the_results": {"notes": ["The Born charges, as means over directions and each element's atoms, are 1.19 for Ge, −0.97 for As and −1.30 for P. A line's dipole needn't follow from the mean Born charges, since their principal values run from 0.26 to 1.84 for Ge, from −1.52 to −0.21 for As and from −1.99 to −0.18 for P.", "The remaining notes are on the crystal's structure and ground state.", "At its size, the gap in r²SCAN+rVV10 is typically 20 to 40% too narrow, by our tests, and can be under half the real one."]}, "run_times": {"this_property": ["r²SCAN+rVV10 finite-difference Γ-point phonons with their ground state (12 atoms, 108 k-points): 2.0 min on 16 vCPUs (AMD EPYC).", "r²SCAN DFPT permittivity and Born charges with their ground state (12 atoms, 108 k-points, 525-point k-mesh for the density and further k-points of its own for the field's response): 3.0 min on 16 vCPUs (AMD EPYC).", "Together these used 81 vCPU-minutes."]}}